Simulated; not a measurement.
{"formula": "ZnGa2Te4", "space_group": "I-4", "property": "self-trapping of a carrier as a small polaron", "of": {"carrier": "electron"}, "method": {"name": "r²SCAN+rVV10 supercell at one k-point, searched from several distortions in PBEsol, with the carrier's self-interaction avoided by taking its energy from an orbital of the distorted, neutral cell and its forces from a run with a twentieth of it, and corrected for the cell's size", "program": "VASP 6.6.1, with our DFT code for the permittivities, and pydefect 0.10.1 for the correction", "known_error": "In 34 cases in oxides and halides, of which only three were free holes, it agreed with measurement on whether a carrier traps itself."}, "notes": ["A starting distortion around a single atom was calculated for Ga, and for no other element.", "The values leave out spin–orbit coupling.", "The remaining notes are on the crystal's structure and ground state.", "The gap in r²SCAN+rVV10 is typically 20 to 30% too narrow, by our tests.", "With spin–orbit coupling a gap in r²SCAN+rVV10 is usually too narrow, so it needn't be nearer the real one than the gap without."], "values": {"trapping_energy_eV": 0.0}, "structure": {"cell": {"a": 5.971, "c": 11.811}, "sites": [["Zn", "2a", 0, 0, 0], ["Ga", "2b", 0, 0, 0.5], ["Ga", "2c", 0, 0.5, 0.25], ["Te", "8g", 0.2327, 0.2645, 0.6335]], "relaxed_in": "r²SCAN+rVV10", "starting_structure": "a calculated one from the Materials Project"}, "ground_state": {"method": "r²SCAN+rVV10", "program": "our DFT code", "energy_above_hull_meV_per_atom": 0, "magnetic_order": "none"}, "notes_on_the_results": {"notes": ["The supercell has 56 atoms, and its images lie 11.9 Å apart. In that cell, at one mean-value k-point, away from Γ, VASP relaxed three starting distortions with PBEsol, and then with r²SCAN+rVV10 the lowest that stayed localised and the likeliest that didn't. In r²SCAN+rVV10, at that k-point, the undistorted cell's lowest empty orbital is 50% on Te, 40% on Ga and 10% on Zn, counting only what lies within spheres about the atoms, which would miss much of it if it is s-like.", "No self-trapped electron was found. Held on a row of Ga atoms, 8.43 to 8.46 Å apart, that runs right through the supercell and its images, it costs 0.27 eV more than a free electron at the conduction-band bottom, and is on the verge of spreading out. So the trapping energy is given as 0. A large polaron, wider than the cell, isn't ruled out."]}, "run_times": {"this_property": ["Our DFT code, r²SCAN single point, 2 runs (7 atoms): 6 s (4×4×4 k-mesh) and 13 s (200 k-points) on 4 vCPUs.", "Our DFT code, r²SCAN single point with band energies, 2 runs (7 atoms, 4×4×4 k-mesh): 8 s (bands at 27 k-points) and 18 s (bands at 62 k-points) on 4 vCPUs.", "Our DFT code, r²SCAN DFPT Γ-point phonons, permittivity and Born charges with their ground state (7 atoms, 75 k-points, 7×7×7 k-mesh for the density and further k-points of its own for the field's response): 65 s on 16 vCPUs (AMD EPYC).", "pydefect, finite-size charge corrections, 2 runs: 2 to 3 s each on 4 vCPUs (Intel Xeon)."]}}